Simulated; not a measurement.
{"formula": "Cu3VSe2S2", "space_group": "Cmm2", "property": "elastic stiffness", "method": {"name": "r²SCAN, from the stresses under strains of about 1% with the atoms relaxed, at 0 K", "program": "dft", "known_error": "In our tests of r²SCAN on semiconductors and insulators without moments, the bulk modulus was typically 6% from the measured one (167 crystals), and the shear modulus 4%, mostly too high (57)."}, "notes": ["The constants are the independent ones, in Voigt's notation, with x along a and y in the plane of a and b.", "The first three moduli are a polycrystal's, as Hill's means of Reuss's and Voigt's bounds, and they give the sound speeds and the Debye temperature. The hydrostatic bulk modulus is a single crystal's, in the limit of zero pressure. The minimum conductivity is Cahill's estimate of what vibrations alone would carry in the same solid fully disordered, at high temperature, and isn't the crystal's.", "An elastically stable crystal can still have unstable vibrations.", "The remaining notes are on the crystal's structure and ground state.", "r²SCAN puts Cu's and Ag's filled d levels too high, so such a compound's gap is typically 0.6 to 1.1 eV too narrow, and can close."], "structure": {"cell": {"a": 7.615, "b": 7.886, "c": 5.475}, "sites": [["Cu", "2a", 0, 0, 0], ["Cu", "4c", 0.25, 0.25, 0.4821], ["V", "2a", 0, 0, 0.4928], ["Se", "4d", 0.2524, 0, 0.7372], ["S", "4e", 0, 0.2274, 0.258]], "relaxed_in": "r²SCAN", "starting_structure": "a calculated one from the Materials Project"}, "values": {"bulk_modulus_GPa": 43.5, "shear_modulus_GPa": 26.0, "young_modulus_GPa": 64.9, "poisson_ratio": 0.25, "elastically_stable": true, "elastic_constants_GPa": {"C11": 83.1, "C12": 33.1, "C13": 19.9, "C22": 74.1, "C23": 20.0, "C33": 88.5, "C44": 20.8, "C55": 20.6, "C66": 34.6}, "density_g_per_cm3": 4.68, "hydrostatic_bulk_modulus_GPa": 43.4, "bulk_modulus_bounds_GPa": [43.4, 43.5], "shear_modulus_bounds_GPa": [25.2, 26.7], "universal_anisotropy_index": 0.31, "bulk_over_shear_modulus": 1.67, "young_moduli_along_x_y_z_GPa": [66.9, 59.2, 81.3], "linear_compressibilities_along_x_y_z_per_TPa": [6.83, 8.31, 7.88], "longitudinal_sound_speed_km_per_s": 4.08, "transverse_sound_speed_km_per_s": 2.35, "mean_sound_speed_km_per_s": 2.61, "debye_temperature_K": 284, "minimum_lattice_thermal_conductivity_W_per_m_K": 0.65}, "ground_state": {"method": "r²SCAN", "program": "dft", "energy_above_hull_meV_per_atom": 0, "magnetic_order": "none"}, "run_times": {"this_property": ["r²SCAN relaxation in a fixed cell for the elastic constants, 3 runs (8 atoms, 108 k-points): from 14 s to 15 s (both of those: 5 steps) on 16 vCPUs (AMD EPYC), summing to 43 s.", "r²SCAN relaxation in a fixed cell for the elastic constants, 4 runs (8 atoms, 108 k-points): from 18 s (2 steps) to 41 s (5 steps) on 4 vCPUs (AMD EPYC), summing to 2.2 min.", "Together these used 20 vCPU-minutes."]}}